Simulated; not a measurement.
{"formula": "Sr2CuAgSb2", "space_group": "P-6m2", "property": "orbital make-up of the electronic states", "method": {"name": "r²SCAN+rVV10, with Löwdin's projections of the states", "program": "our DFT code", "known_error": "In our tests on 61 crystals, our DFT code and VASP agreed within 0.05 eV on a centre and 1 point on a share nine times in ten, but another choice of orbitals often changes a share by 10 to 60% of itself, and typically moves a centre by 0.1 eV, or by 0.3 for an early metal's d and 0.7 for a metal's p."}, "notes": ["Our DFT code projects the states on free atoms' orbitals, made orthogonal by Löwdin's method, and our own script averages over energy, so counts and shares are approximate.", "A shell's centre is the mean energy of the middle 80% of its filled states, over all its element's atoms, and its marks are the means around their 10% and 90% points. Its count includes its share of the bonds, so a formally empty shell has one too.", "Energies are from the valence-band top, and states are counted down to −12 eV, or −17 for Sb 5s and Sb 5p. A shell may have gaps between its marks, so its centre is a mean and needn't be a level. Weight in a distant band can pull a mark far out, and the centre too.", "The shares of the highest filled and the lowest empty state are means over any states that are degenerate with them. Those within 0.3 eV can differ, since a flatter band nearby can outweigh that state.", "The rest of the states lies in shells that aren't named, such as most elements' outer s, or in no orbital, as between the atoms. Most metals' empty p shells aren't projected on, so their neighbours' counts and shares take in part of that weight.", "The empty d shell of Sr is projected on for the shares, and not for the counts.", "The d shell of Sr is wide enough to take in part of the neighbours' states, so its weight in the filled states can be too high.", "These states are calculated without spin–orbit coupling, which would split Sb 5p, and could mix or swap the make-up of the band edges.", "The remaining notes are on the crystal's structure and ground state.", "With spin–orbit coupling a gap in r²SCAN+rVV10 is usually too narrow, so it needn't be nearer the real one than the gap without."], "caution": "The crystal's structure or ground state is in some doubt; see the notes after the results.", "values": {"filled_shells": {"Cu 3d": {"electrons_per_atom": 9.9, "centre_eV": -3.27, "lower_mark_eV": -3.9, "upper_mark_eV": -2.4}, "Ag 4d": {"electrons_per_atom": 9.9, "centre_eV": -5.72, "lower_mark_eV": -6.3, "upper_mark_eV": -4.7}, "Sb 5s": {"electrons_per_atom": 1.7, "centre_eV": -10.04, "lower_mark_eV": -10.5, "upper_mark_eV": -6.8}, "Sb 5p": {"electrons_per_atom": 4.6, "centre_eV": -2.89, "lower_mark_eV": -5.4, "upper_mark_eV": -1.5}}, "shares_within_0.3_eV_of_the_valence_band_top_percent": {"Sb 5p": 69, "Sr 4d": 10, "Ag 4d": 9, "Cu 3d": 6, "the rest": 6}, "shares_within_0.3_eV_of_the_conduction_band_bottom_percent": {"Sr 4d": 66, "Sb 5p": 8, "Cu 3d": 2, "Ag 4d": 1, "Sb 5s": 1, "the rest": 22}, "shares_of_the_highest_filled_state_percent": {"Sb 5p": 77, "Ag 4d": 9, "Cu 3d": 7, "Sr 4d": 1, "the rest": 6}, "shares_of_the_lowest_empty_state_percent": {"Sr 4d": 61, "Sb 5p": 6, "Cu 3d": 5, "Sb 5s": 3, "Ag 4d": 3, "the rest": 22}}, "structure": {"cell": {"a": 4.641, "c": 8.671}, "sites": [["Sr", "2g", 0, 0, 0.248], ["Cu", "1c", "1/3", "2/3", 0], ["Ag", "1f", "2/3", "1/3", 0.5], ["Sb", "1d", "1/3", "2/3", 0.5], ["Sb", "1e", "2/3", "1/3", 0]], "relaxed_in": "r²SCAN+rVV10", "starting_structure": "a calculated one from the Open Quantum Materials Database"}, "ground_state": {"method": "r²SCAN+rVV10", "program": "our DFT code", "energy_above_hull_meV_per_atom": 21, "magnetic_order": "none"}, "notes_on_the_results": {"notes": ["The remaining notes are on the crystal's structure and ground state.", "The crystal's relaxation began in space group P3m1 with 6 atoms in the primitive cell, and ended within 0.03 Å of the higher symmetry of space group P-6m2.", "In r²SCAN+rVV10, a gap as narrow as this crystal's is often half the real one, or less."]}, "run_times": {"this_property": ["Our DFT code, r²SCAN+rVV10 single point with density of states, 2 runs (6 atoms, 196 k-points, 1,372-point k-mesh for the density of states): 18 to 23 s each on 16 vCPUs (AMD EPYC).", "Of these, the runs added for the analysis of the shells (methods run: r²SCAN+rVV10) used 4.8 vCPU-minutes.", "Of these, the runs added for the analysis of the band edges (methods run: r²SCAN+rVV10) used 6.1 vCPU-minutes.", "A calculation may also rest on runs that weren't added for it."]}}